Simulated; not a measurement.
{"formula": "C9H9BrCuN5", "space_group": "P-1", "property": "Bader charges", "method": {"name": "r²SCAN+rVV10, with Bader's analysis of the density", "program": "our DFT code", "known_error": "In our tests on over 100 crystals, our DFT code's and VASP's mean charges of an element differed by 0.01 e in the median, and by about 0.3 e at most, in perchlorates, where our DFT code's match a calculation with all the electrons."}, "notes": ["Sites are numbered by element in the order of the structure's list, and are given only where an element's atoms differ by 0.05 e or more.", "A Bader charge is not an oxidation state: in a salt it's usually smaller, and in an alloy it also counts how the atoms share the space.", "Our own script averages the atoms' charges, and gives any maximum of the density on a bond between two like atoms of a non-metal or metalloid to those atoms.", "The remaining notes are on the crystal's structure and ground state.", "r²SCAN binds monovalent Cu in halides too weakly against divalent Cu and the metal, by 0.3 to 0.5 eV for each Cu atom in our tests against measurement. So it makes the real CuCl, CuBr and CuI unstable, and halides with less Cu too stable.", "r²SCAN+rVV10 puts Cu's and Ag's filled d levels too high, so such a compound's gap is typically 0.6 to 1.1 eV too narrow, and can close."], "structure": {"cell": {"a": 7.378, "b": 7.63, "c": 9.673, "alpha": 82.15, "beta": 76.39, "gamma": 85.82}, "sites": [["Cu", "2i", 0.1655, 0.3309, 0.3854], ["C", "2i", 0.079, 0.1447, 0.6661], ["C", "2i", 0.171, 0.8127, 0.928], ["C", "2i", 0.1919, 0.1122, 0.5205], ["C", "2i", 0.1982, 0.5874, 0.1309], ["C", "2i", 0.2798, 0.7183, 0.0241], ["C", "2i", 0.3648, 0.1825, 0.4604], ["C", "2i", 0.4447, 0.327, 0.8834], ["C", "2i", 0.4634, 0.7601, 0.016], ["C", "2i", 0.4626, 0.548, 0.2218], ["N", "2i", 0.0123, 0.2109, 0.0601], ["N", "2i", 0.0644, 0.0949, 0.1576], ["N", "2i", 0.0856, 0.9939, 0.7758], ["N", "2i", 0.2357, 0.942, 0.8246], ["N", "2i", 0.287, 0.5049, 0.2287], ["H", "2i", 0.0687, 0.8313, 0.333], ["H", "2i", 0.0576, 0.5475, 0.1395], ["H", "2i", 0.1288, 0.2587, 0.701], ["H", "2i", 0.1529, 0, 0.4776], ["H", "2i", 0.3014, 0.2995, 0.8881], ["H", "2i", 0.4264, 0.2665, 0.5176], ["H", "2i", 0.4595, 0.1267, 0.3717], ["H", "2i", 0.4696, 0.5217, 0.6976], ["H", "2i", 0.4676, 0.1413, 0.0677], ["Br", "2i", 0.1611, 0.6174, 0.5912]], "relaxed_in": "r²SCAN+rVV10", "starting_structure": "a measured one from the Crystallography Open Database"}, "values": {"mean_charges_e": {"Cu": 0.7, "C": 0.24, "N": -0.61, "H": 0.09, "Br": -0.64}, "charges_of_unlike_sites_e": {"C1": 0.33, "C2": 1.03, "C3": -0.13, "C4": 0.55, "C5": 0.02, "C6": -0.16, "C7": -0.01, "C8": -0.02, "C9": 0.51, "N1": -0.64, "N2": -0.08, "N3": -0.33, "N4": -0.66, "N5": -1.33}, "mean_basin_volumes_Å3": {"Cu": 13.6, "C": 9.7, "N": 12.9, "H": 6.1, "Br": 36.2}}, "ground_state": {"method": "r²SCAN+rVV10", "program": "our DFT code", "energy_above_hull_meV_per_atom": 279, "magnetic_order": "none"}, "notes_on_the_results": {"notes": ["The basins leave out 2% of the cell, where the density is under 0.001 electrons per bohr³."]}, "run_times": {"this_property": ["Our DFT code, r²SCAN+rVV10 single point with Bader charges (50 atoms, 75 k-points): 33 s on 16 vCPUs (AMD EPYC)."]}}